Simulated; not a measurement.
{"formula": "Ca2YMgSe4", "space_group": "P2/m", "property": "Bader charges", "method": {"name": "r²SCAN, with Bader's analysis of the density", "program": "our DFT code", "known_error": "In our tests on over 100 crystals, our DFT code's and VASP's mean charges of an element differed by 0.01 e in the median, and by about 0.3 e at most, in perchlorates, where our DFT code's match a calculation with all the electrons."}, "notes": ["A Bader charge is not an oxidation state: in a salt it's usually smaller, and in an alloy it also counts how the atoms share the space.", "Our own script averages the atoms' charges, and gives any maximum of the density on a bond between two like atoms of a non-metal or metalloid to those atoms.", "Electrons between the atoms, as in an electride, count as an atom's unless the density has a maximum there."], "values": {"mean_charges_e": {"Ca": 1.44, "Y": 1.8, "Mg": 1.69, "Se": -1.59}, "mean_basin_volumes_Å3": {"Ca": 13.8, "Y": 15.8, "Mg": 6.4, "Se": 35.7}}, "structure": {"cell": {"a": 7.085, "b": 4.062, "c": 7.102, "beta": 109.46}, "sites": [["Ca", "1a", 0, 0, 0], ["Ca", "1f", 0, 0.5, 0.5], ["Y", "1e", 0.5, 0.5, 0], ["Mg", "1g", 0.5, 0, 0.5], ["Se", "2m", 0.2592, 0, 0.7462], ["Se", "2n", 0.2675, 0.5, 0.2632]], "relaxed_in": "r²SCAN", "starting_structure": "a calculated one from the Alexandria database"}, "ground_state": {"method": "r²SCAN", "program": "our DFT code", "energy_above_hull_meV_per_atom": 63, "magnetic_order": "none"}, "run_times": {"this_property": ["Our DFT code, r²SCAN single point with Bader charges (8 atoms, 432 k-points): 19 s on 16 vCPUs (Intel Xeon)."]}}